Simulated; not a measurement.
{"formula": "ZrSnF6", "space_group": "P2/c", "property": "electronic permittivity and Born charges", "method": {"name": "HSE06 perturbation theory, with the ions held, on the structure from r²SCAN+rVV10", "program": "dft", "known_error": "In our tests of HSE06 on 19 crystals without moments, the electronic permittivity was typically 2% from the measured one, and at worst 35% too low."}, "notes": ["Those differ slightly, which adds to the error of any difference between the runs, and can by itself fail a check.", "The indices and the reflectance, at normal incidence, hold well below the gap and above the vibrations, and the polarisability is by Clausius and Mossotti's relation. A single permittivity is a mean over directions, and the single index and the reflectance follow from the mean electronic permittivity. The principal indices are listed lowest first, and the birefringence is their spread.", "Tensors have x along a and y in the plane of a and b, and a Born tensor is that of the atom at its site's listed position, with a row for each direction of the field. An element's sites are numbered in the structure's order.", "The structure's stability wasn't tested in HSE06.", "The values leave out spin–orbit coupling.", "The remaining notes are on the crystal's structure and ground state.", "The gap of a halide in r²SCAN+rVV10 is typically 25 to 35% too narrow, by our tests."], "caution": "Some of these results are doubtful; see the notes after them.", "structure": {"cell": {"a": 6.614, "b": 5.128, "c": 7.319, "beta": 120.01}, "sites": [["Zr", "2e", 0, 0.02, 0.25], ["Sn", "2f", 0.5, 0.5294, 0.25], ["F", "4g", 0.1074, 0.1955, 0.0262], ["F", "4g", 0.2351, 0.3075, 0.4157], ["F", "4g", 0.3083, 0.1689, 0.8099]], "relaxed_in": "r²SCAN+rVV10", "starting_structure": "a measured one from the Crystallography Open Database"}, "values": {"electronic_permittivity": 2.95, "refractive_index": 1.72, "principal_refractive_indices": [1.674, 1.725, 1.749], "birefringence": 0.075, "reflectance_below_the_gap": 0.07, "electronic_polarisability_Å3_per_formula_unit": 10.1, "electronic_permittivity_tensor": [[2.99, 0, -0.03], [0, 2.8, 0], [-0.03, 0, 3.05]], "born_charges_e": [{"site": "Zr", "mean": 5.18, "tensor": [[5.4, 0, 0.2], [0, 4.79, 0], [-0.03, 0, 5.34]]}, {"site": "Sn", "mean": 3.38, "tensor": [[3.45, 0, 0.05], [0, 3.22, 0], [0.2, 0, 3.47]]}, {"site": "F1", "mean": -1.33, "tensor": [[-1.13, -0.23, 0.25], [-0.25, -1.09, -0.34], [0.32, -0.4, -1.77]]}, {"site": "F2", "mean": -1.52, "tensor": [[-1.26, -0.69, -0.38], [-0.67, -1.43, -0.71], [-0.4, -0.85, -1.88]]}, {"site": "F3", "mean": -1.42, "tensor": [[-2.03, -1.13, 0], [-1.08, -1.49, -0.05], [0, 0.01, -0.75]]}]}, "ground_state": {"method": "r²SCAN+rVV10", "program": "dft", "energy_above_hull_meV_per_atom": 0, "magnetic_order": "none"}, "notes_on_the_results": {"notes": ["The field's k-mesh was a little too coarse. So HSE06's response is corrected by two thirds of the change that r²SCAN shows from that mesh to a converged one, since HSE06's electronic permittivity changed by about that share in our tests. Uncorrected, the mean electronic permittivity is 2.94.", "Light that passes straight through the layers has indices of 1.725 and 1.749, which differ by 0.024.", "The remaining notes are on the crystal's structure and ground state.", "Only estimates put some other structures of this formula higher, so one may still be lower. They rest partly on a stored DFT result in the DFT code's r²SCAN, shifted by a fit to the scale of the DFT code's r²SCAN+rVV10, and partly on a structure that a learned potential relaxed, and DFT didn't."]}, "run_times": {"this_property": ["HSE06 single point (16 atoms, 18 k-points): 9 s on 16 vCPUs (AMD EPYC).", "HSE06 DFPT permittivity and Born charges with their ground state (16 atoms, 18 k-points): 5.2 min on 16 vCPUs (AMD EPYC).", "r²SCAN DFPT permittivity and Born charges with their ground state (16 atoms, 18 k-points): 34 s on 16 vCPUs (AMD EPYC).", "r²SCAN DFPT permittivity and Born charges with their ground state (16 atoms, 48 k-points, further k-points of its own for the field's response): 11 s on 16 vCPUs (AMD EPYC).", "Together these used 98 vCPU-minutes."]}}